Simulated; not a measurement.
{"formula": "ScGaO3", "space_group": "C2/c", "property": "electronic permittivity and Born charges", "method": {"name": "HSE06 perturbation theory, with the ions held, on the structure from r²SCAN", "program": "dft", "known_error": "In our tests of HSE06 on 19 crystals without moments, the electronic permittivity was typically 2% from the measured one, and at worst 35% too low."}, "notes": ["The indices and the reflectance, at normal incidence, hold well below the gap and above the vibrations, and the polarisability is by Clausius and Mossotti's relation. A single permittivity is a mean over directions, and the single index and the reflectance follow from the mean electronic permittivity. The principal indices are listed lowest first, and the birefringence is their spread.", "Tensors have x along a and y in the plane of a and b, and a Born tensor is that of the atom at its site's listed position, with a row for each direction of the field. An element's sites are numbered in the structure's order.", "The structure's stability wasn't tested in HSE06.", "The remaining notes are on the crystal's structure and ground state.", "The gap in r²SCAN is typically 20 to 30% too narrow, by our tests."], "caution": "The crystal's structure or ground state is in some doubt; see the notes after the results.", "values": {"electronic_permittivity": 3.62, "refractive_index": 1.9, "principal_refractive_indices": [1.871, 1.899, 1.937], "birefringence": 0.067, "reflectance_below_the_gap": 0.097, "electronic_polarisability_Å3_per_formula_unit": 6.54, "electronic_permittivity_tensor": [[3.5, 0, 0], [0, 3.61, 0], [0, 0, 3.75]], "born_charges_e": [{"site": "Sc1", "mean": 3.71, "tensor": [[3.15, 0, -0.11], [0, 4.11, 0], [-0.25, 0, 3.87]]}, {"site": "Sc2", "mean": 3.77, "tensor": [[3.43, 0, -0.29], [0, 3.62, 0], [-0.06, 0, 4.27]]}, {"site": "Ga", "mean": 2.95, "tensor": [[3.11, 0.16, 0.18], [0.01, 2.8, 0.04], [0.15, 0.03, 2.95]]}, {"site": "O1", "mean": -2.33, "tensor": [[-2.56, 0, -0.2], [0.03, -2.21, 0.11], [-0.13, 0.02, -2.23]]}, {"site": "O2", "mean": -2.24, "tensor": [[-1.85, -0.6, -0.21], [-0.64, -2.3, 0.02], [-0.26, 0.09, -2.57]]}, {"site": "O3", "mean": -2.12, "tensor": [[-1.99, -0.42, 0.42], [-0.49, -2.16, -0.17], [0.4, -0.18, -2.23]]}]}, "structure": {"cell": {"a": 9.753, "b": 9.09, "c": 5.386, "beta": 100.11}, "sites": [["Sc", "4e", 0, 0.0962, 0.25], ["Sc", "4e", 0, 0.7189, 0.25], ["Ga", "8f", 0.1952, 0.4077, 0.3], ["O", "8f", 0.1113, 0.0919, 0.6246], ["O", "8f", 0.1132, 0.2548, 0.1121], ["O", "8f", 0.1381, 0.4243, 0.6118]], "relaxed_in": "r²SCAN", "starting_structure": "a calculated one from the Alexandria database"}, "ground_state": {"method": "r²SCAN", "program": "dft", "energy_above_hull_meV_per_atom": 7, "magnetic_order": "none"}, "notes_on_the_results": {"notes": ["The field's k-mesh was a little too coarse. So the response is corrected by two thirds of the change that r²SCAN shows from that mesh to a converged one, since HSE06's electronic permittivity changed by about that share in our tests. Uncorrected, its mean is 3.59.", "The remaining notes are on the crystal's structure and ground state.", "The crystal lies 7 meV per atom above another structure of this formula, one from the Materials Project in space group P6_3cm."]}, "run_times": {"this_property": ["HSE06 single point (20 atoms, 12 k-points): 30 s on 16 vCPUs (Intel Xeon).", "HSE06 DFPT permittivity and Born charges with their ground state (20 atoms, 12 k-points): 8.4 min on 16 vCPUs (Intel Xeon).", "r²SCAN DFPT permittivity and Born charges with their ground state, 2 runs (20 atoms): 53 s (12 k-points) and 2.5 min (48 k-points, 96-point k-mesh for the field's response in a reduced basis) on 16 vCPUs (Intel Xeon).", "Together these used 3.3 vCPU-hours."]}}